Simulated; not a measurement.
{"formula": "SrMg2In4Al", "space_group": "R-3m", "property": "optical response and colour of a metal", "method": {"name": "r²SCAN", "program": "dft", "known_error": "In our tests on 21 metals, its reflectance near 633 nm missed the measured one by 4 percentage points in the median, but by 19 to 28 in copper, TiN and AuAl₂, and in an earlier test by 38 in VN."}, "notes": ["The spectrum is that of independent particles, without local fields or spin–orbit coupling. The free electrons' damping isn't calculated, but taken as 0.1 eV. The transitions between bands are smeared by 0.1 eV, and their lifetimes, which would smooth peaks and dips, are left out.", "A reflectance is a flat surface's at normal incidence, and the colour is that of its mirror reflection in daylight. They and ε are means over polarisations. The film is free-standing and has that mean ε, and the sunlight is AM1.5G. The sphere is far smaller than the wavelength, and a value for a range is a mean over photon energy.", "The lowest plasmon is taken as the first energy at which ε₁ rises through zero with an ε₂ under 2, or under 5 if that zero is sharp. The strongest peak of energy loss can lie far higher. Over 8 eV ε₁ often grazes zero, so the plasmon can be many eV wide, and another zero could have counted. Its energy hasn't been tested against measurement."], "values": {"unscreened_plasma_energy_of_free_electrons_eV": 5.64, "least_unscreened_plasma_energy_over_polarisations_eV": 2.98, "polarisation_of_plasmon_and_onset": "across c", "lowest_plasmon_eV": 11.18, "interband_onset_eV": null, "reflectance_percent": {"450 nm": 76, "550 nm": 79, "633 nm": 79, "650 nm": 78}, "permittivity_at_633_nm": {"ε1": -21, "ε2": 27}, "interband_ε2": {"0.5 eV": 105, "0.75 eV": 98, "1 eV": 54, "1.25 eV": 42, "1.5 eV": 32, "2 eV": 26, "3 eV": 11, "5 eV": 1.9}, "plasmonic_quality_−ε1/ε2_at_633_nm": 0.77, "colour_CIELAB": {"L*": 91, "a*": -1, "b*": 2, "C*": 2}, "sunlight_absorbed_by_an_opaque_piece_percent": 22, "daylight_through_a_10_nm_film_percent": 16, "width_of_hyperbolic_range_eV": 0.0, "absorption_of_a_small_sphere_in_water_um2_per_um3": {"400 to 700 nm": 8.4, "700 to 1350 nm": 2.1}, "mean_interband_ε2_from_800_to_2500_nm": 64}, "structure": {"cell": {"a": 5.023, "c": 28.372}, "sites": [["Sr", "3a", 0, 0, 0], ["Mg", "6c", 0, 0, 0.239], ["In", "6c", 0, 0, 0.1296], ["In", "6c", 0, 0, 0.4003], ["Al", "3b", 0, 0, 0.5]], "relaxed_in": "r²SCAN", "starting_structure": "a calculated one from the Alexandria database"}, "ground_state": {"method": "r²SCAN", "program": "dft", "energy_above_hull_meV_per_atom": 129, "magnetic_order": "none"}, "notes_on_the_results": {"notes": ["The free electrons' plasma energy is 5.64 eV (6.6 across c and 3.0 along c). The plasmon is given for light polarised across c, where the crystal conducts best. With the transitions between bands, the lowest plasmon lies at 11.18 eV, where that polarisation's ε₁ rises through zero and ε₂, with the free electrons' part, is 0.14.", "For light polarised across c, the ε₂ of the transitions between bands is already over 1 at 0.3 eV, the lowest energy that is looked at, so no onset is given. A clear window, in which it stays under 1 just above the plasmon, is looked for only where the plasmon lies under 5 eV.", "At 633 nm, by axis, ε is −31 + 17i across c and −0.78 + 47i along c. Depending on the polarisation, it reflects 85% across c and 67% along c, a contrast of 18 points.", "The absorption of a small sphere of it in water has no strong, clear peak between 0.5 and 5 eV, but rises to 158 μm² per μm³ by 5 eV. The sphere's plasmon needs ε₁ near −3.5 and a small ε₂.", "From 0.38 eV to 1.94 eV, ε₁ is negative for one polarisation and positive for another. But to count as hyperbolic it has to be larger in size than ε₂ in both, and no such range is 0.05 eV wide. Within that stretch it comes nearest at 0.99 eV, where ε is −78 + 71i across c and 23 + 35i along c."]}, "run_times": {"this_property": ["r²SCAN single point with independent-particle optics (8 atoms, 338 k-points, 169-point k-mesh for the optics, 107 bands, k·p interpolation between the k-points): 63 s on 4 vCPUs (AMD EPYC)."]}}